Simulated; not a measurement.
{"formula": "Zr2CS", "space_group": "P6_3/mmc", "property": "shifts of the vibrations at Γ with pressure", "method": {"name": "harmonic modes at Γ, from force constants by perturbation theory in r²SCAN, in cells with 2% less and more volume, with the shape and atoms relaxed", "program": "The DFT code, with our own scripts for the modes and their slopes", "known_error": "In our only test on a metal, Sb, the slope was nearly twice the measured one, while in 14 insulators without moments, half of 62 measured slopes, all under 10 cm⁻¹ per GPa, were met within 0.4."}, "notes": ["A Grüneisen parameter is −d ln ν/d ln V, and a slope is that times the frequency over the bulk modulus, both at zero pressure and 0 K.", "In our tests, two codes' Grüneisen parameters differed by up to 0.15 for lines above 170 cm⁻¹, and mostly by up to 0.4 for those from 90 to 150, and none under 90 was compared. For a line near 90 cm⁻¹ that pressure softens fast, they were −5.9 and −4.4.", "In our tests on 20 non-magnetic metals in r²SCAN, 1.5 times the k-points along each axis changed the highest line's Grüneisen parameter by 3% or less in 18, and by 10 and 14% in the other two.", "The k-points can move a metal's low modes far: in our tests a denser mesh raised one by half in one metal, and made a large imaginary one real in another."], "caution": "Some of these results are doubtful; see the notes after them.", "values": {"highest_mode_slope_cm-1_per_GPa": 4.6, "highest_mode_gruneisen_parameter": 1.41, "least_gruneisen_parameter_of_modes_from_50_cm-1": 0.87, "modes": [{"frequency_cm-1": 103, "symmetry": "E2u", "allowed_in": "neither Raman nor infrared", "gruneisen_parameter": 2.2, "slope_cm-1_per_GPa": 1.3, "kinetic_energy_and_motion": "Zr 94%"}, {"frequency_cm-1": 151, "symmetry": "E2g", "allowed_in": "Raman", "gruneisen_parameter": 1.4, "slope_cm-1_per_GPa": 1.2, "kinetic_energy_and_motion": "Zr 76%, S 24%"}, {"frequency_cm-1": 158, "symmetry": "B2u", "allowed_in": "neither Raman nor infrared", "gruneisen_parameter": 1.6, "slope_cm-1_per_GPa": 1.5, "kinetic_energy_and_motion": "Zr 95%"}, {"frequency_cm-1": 185, "symmetry": "E1g", "allowed_in": "Raman", "gruneisen_parameter": 1.62, "slope_cm-1_per_GPa": 1.7, "kinetic_energy_and_motion": "Zr 100%"}, {"frequency_cm-1": 222, "symmetry": "B1g", "allowed_in": "neither Raman nor infrared", "gruneisen_parameter": 0.87, "slope_cm-1_per_GPa": 1.1, "kinetic_energy_and_motion": "Zr 79%, S 21%"}, {"frequency_cm-1": 256, "symmetry": "E1u", "allowed_in": "infrared", "gruneisen_parameter": 1.96, "slope_cm-1_per_GPa": 2.9, "kinetic_energy_and_motion": "S 86%"}, {"frequency_cm-1": 259, "symmetry": "E2g", "allowed_in": "Raman", "gruneisen_parameter": 1.97, "slope_cm-1_per_GPa": 3.0, "kinetic_energy_and_motion": "S 76%, Zr 24%"}, {"frequency_cm-1": 278, "symmetry": "A1g", "allowed_in": "Raman", "gruneisen_parameter": 1.61, "slope_cm-1_per_GPa": 2.6, "kinetic_energy_and_motion": "Zr 100%"}, {"frequency_cm-1": 312, "symmetry": "A2u", "allowed_in": "infrared", "gruneisen_parameter": 2.39, "slope_cm-1_per_GPa": 4.3, "kinetic_energy_and_motion": "S 82%, Zr 17%"}, {"frequency_cm-1": 324, "symmetry": "B1g", "allowed_in": "neither Raman nor infrared", "gruneisen_parameter": 2.44, "slope_cm-1_per_GPa": 4.6, "kinetic_energy_and_motion": "S 79%, Zr 21%"}, {"frequency_cm-1": 499, "symmetry": "B2u", "allowed_in": "neither Raman nor infrared", "gruneisen_parameter": 1.19, "slope_cm-1_per_GPa": 3.5, "kinetic_energy_and_motion": "C 95%; stretches Zr–C"}, {"frequency_cm-1": 509, "symmetry": "A2u", "allowed_in": "infrared", "gruneisen_parameter": 1.18, "slope_cm-1_per_GPa": 3.5, "kinetic_energy_and_motion": "C 93%; stretches Zr–C"}, {"frequency_cm-1": 561, "symmetry": "E1u", "allowed_in": "infrared", "gruneisen_parameter": 1.41, "slope_cm-1_per_GPa": 4.6, "kinetic_energy_and_motion": "C 94%; stretches Zr–C"}, {"frequency_cm-1": 567, "symmetry": "E2u", "allowed_in": "neither Raman nor infrared", "gruneisen_parameter": 1.41, "slope_cm-1_per_GPa": 4.6, "kinetic_energy_and_motion": "C 94%; stretches Zr–C"}], "bulk_modulus_GPa": 173, "percent_change_of_axes_for_1_percent_of_volume": {"a": 0.35, "c": 0.3}}, "measured": ["Measured: bulk modulus 186 GPa (MAX phase)."], "structure": {"cell": {"a": 3.427, "c": 12.2}, "sites": [["Zr", "4f", "1/3", "2/3", 0.6003], ["C", "2a", 0, 0, 0], ["S", "2c", "1/3", "2/3", 0.25]], "relaxed_in": "r²SCAN", "starting_structure": "a measured one from the Crystallography Open Database"}, "ground_state": {"method": "r²SCAN", "program": "dft", "energy_above_hull_meV_per_atom": 0, "magnetic_order": "none"}, "notes_on_the_results": {"notes": ["If it's really a metal, free electrons largely hide the infrared lines.", "A separate calculation of its harmonic spectrum, by frozen waves, found no imaginary mode at its own wavevectors."]}, "run_times": {"this_property": ["r²SCAN relaxation in a fixed cell, 5 runs (8 atoms, 900 k-points): from 8 s (2 steps) to 11 s (3 steps) on 16 vCPUs (AMD EPYC), summing to 43 s.", "r²SCAN DFPT Γ-point phonons with their ground state, 3 runs (8 atoms, 900 k-points): 2.4 to 2.9 min each on 16 vCPUs (AMD EPYC), summing to 7.9 min.", "Together these used 2.3 vCPU-hours."]}}